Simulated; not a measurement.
{"formula": "Ba2CmTiO6", "space_group": "Fm-3m", "property": "magnetic ground state among collinear orders", "method": {"name": "r²SCAN", "program": "dft", "known_error": "On compounds of Ce, Yb and the actinides in our tests, it told rightly whether a magnet has a net moment or is an antiferromagnet in 29 of 41, and gave moments to 30 of 43 that have no magnetic order."}, "notes": ["The moments are spins alone, and a site's is that within a sphere whose radius is about 0.4 of its atom's shortest bond.", "The values with spin–orbit coupling rest on a further run, with no atom moved and the spins started along c. All the others leave it out.", "The polarisation is averaged over about 0.1 eV.", "Nearly all the compounds of Cm from which the hull is built are copies of like elements' compounds, so a missing competing phase is likelier than usual.", "A partly filled 5f shell has several states in r²SCAN, and a calculation can end in one that is up to 0.1 eV per atom above the lowest, with another gap and another ranking of the magnetic orders.", "The moments on curium are the spins alone, without the orbital moment, which opposes the spin and is usually as large or larger. The real moments on curium, and their order, may be quite different, or they may vanish.", "Without a U, r²SCAN can turn an insulating oxide or halide with moments into a metal.", "r²SCAN can choose the wrong magnetic order in a metal."], "caution": "Some of these results are doubtful; see the notes after them.", "structure": {"cell": {"a": 8.39}, "sites": [["Ba", "8c", 0.25, 0.25, 0.25], ["Cm", "4a", 0, 0, 0], ["Ti", "4b", 0.5, 0.5, 0.5], ["O", "24e", 0.2648, 0, 0]], "relaxed_in": "r²SCAN", "starting_structure": "a guess, made by putting other elements into another crystal's structure, with its cell estimated from like compounds, by learned potentials and a fit to DFT's volumes"}, "values": {"magnetic_order": "ferromagnetic", "kind_of_order_is_decided_in_this_method": true, "net_moment_μB_per_formula_unit": 6.0, "magnetisation_T": 0.47, "site_moments_μB": {"Cm": 5.72, "Ti": 0.05, "O": -0.06}, "spin_polarisation_at_fermi_level_percent": 100, "whole_band_gap_of_the_insulating_spin_eV": 3.61, "with_spin_orbit": {"sizes_of_spin_moments_μB": {"Cm": 5.45}, "net_spin_moment_μB_per_formula_unit": 5.82}, "without_it_on_the_same_k_points": {"sizes_of_spin_moments_μB": {"Cm": 5.72}, "net_spin_moment_μB_per_formula_unit": 6.0}, "list_of_orders": [{"order": "parallel spins", "energy_meV_per_magnetic_atom": 0}, {"order": "spins opposed in 2/3 of the Cm–Cm pairs at 5.93 Å", "energy_meV_per_magnetic_atom": 31}, {"order": "spins opposed in 1/4 of the Cm–Cm pairs at 5.93 Å", "energy_meV_per_magnetic_atom": 35}, {"order": "spins opposed in half of the Cm–Cm pairs at 5.93 Å", "energy_meV_per_magnetic_atom": 139}]}, "ground_state": {"method": "r²SCAN", "program": "dft", "energy_above_hull_meV_per_atom": 47}, "notes_on_the_results": {"notes": ["By their coarse meshes of k-points, the list's energies can be several meV off.", "This is the lowest state found from eight collinear starts. The list's distances and energies, per Cm, are from rougher runs with fewer k-points, on the structure relaxed from parallel spins. With the two compared states relaxed and with the full k-points, the best other state lies 17.0 meV per Cm higher.", "It is a half-metal, with its gap in the minority spin. r²SCAN puts the filled 5f levels of curium too high and the empty ones too low, which can close a gap, and then makes its magnetic order and spin polarisation unreliable."]}}